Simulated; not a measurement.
{"formula": "AlP", "space_group": "P6_3mc", "property": "Seebeck coefficient against doping and temperature", "of": {"carriers": "electrons"}, "method": {"name": "Boltzmann equation at a constant relaxation time, on r²SCAN's bands with spin–orbit coupling", "program": "The DFT code and BoltzTraP2 26.3.1", "known_error": "In our only tests with gaps over 1 eV in r²SCAN, on three oxides and TiCoSb, whose gaps reach 2.2 eV, it fell short of all 14 measured coefficients, typically by a third."}, "notes": ["BoltzTraP2 interpolated the bands from 252 k-points that symmetry leaves distinct, and misses further points near the edges by about 3 meV.", "Each mass is that of one parabolic band with as many electrons and the same conductivity or Seebeck coefficient.", "The values without an axis are for grains of all orientations side by side.", "While one sign of carrier conducts, the coefficient depends on how the relaxation time changes with energy, and not on its length. The second set of values has scattering in proportion to the density of states, which in doped crystals missed measurements by more, nearly always falling short, and sometimes had the wrong sign.", "Doping only moves the Fermi level in the static crystal's bands, which is crude at 10²¹ per cm³. Phonon drag and polarons are left out, and whether the crystal can be so doped or so heated isn't calculated.", "The remaining notes are on the crystal's structure and ground state.", "The gap in r²SCAN is typically 20 to 30% too narrow, by our tests."], "caution": "Some of these results are doubtful; see the notes after them.", "structure": {"cell": {"a": 3.868, "c": 6.35}, "sites": [["Al", "2b", "1/3", "2/3", 0], ["P", "2b", "1/3", "2/3", 0.3748]], "relaxed_in": "r²SCAN", "starting_structure": "a calculated one from the Alexandria database"}, "values": {"net_doping_per_cm3": [1e+18, 1e+19, 1e+20, 1e+21], "seebeck_coefficient_microvolt_per_K": {"300 K": [-509, -314, -142, -61], "600 K": [-631, -434, -249, -108], "900 K": [-704, -506, -313, -145]}, "seebeck_coefficient_with_scattering_by_density_of_states_microvolt_per_K": {"300 K": [-451, -257, -87, -39], "600 K": [-544, -347, -161, -62], "900 K": [-611, -413, -223, -89]}, "seebeck_coefficient_by_axis_microvolt_per_K": {"a": {"300 K": [-508, -312, -140, -61], "600 K": [-626, -429, -244, -106], "900 K": [-698, -501, -308, -142]}, "c": {"300 K": [-517, -322, -162, -64], "600 K": [-665, -468, -282, -119], "900 K": [-733, -536, -341, -159]}}, "conductivity_over_relaxation_time_1e18_per_ohm_m_s": {"300 K": [0.086, 0.86, 8.5, 78], "600 K": [0.083, 0.83, 8.2, 76], "900 K": [0.079, 0.79, 7.8, 74]}, "conductivity_over_relaxation_time_by_axis_1e18_per_ohm_m_s": {"a": {"300 K": [0.12, 1.2, 11, 96], "600 K": [0.11, 1.1, 11, 94], "900 K": [0.1, 1.0, 9.9, 91]}, "c": {"300 K": [0.028, 0.28, 2.8, 40], "600 K": [0.032, 0.32, 3.4, 39], "900 K": [0.036, 0.36, 3.6, 39]}}, "fermi_level_above_the_conduction_band_bottom_eV": {"300 K": [-0.09, -0.02, 0.06, 0.23], "600 K": [-0.23, -0.12, 0.02, 0.22], "900 K": [-0.41, -0.23, -0.05, 0.2]}, "conductivity_mass_in_electron_masses": {"300 K": [0.33, 0.33, 0.33, 0.36], "600 K": [0.34, 0.34, 0.34, 0.37], "900 K": [0.36, 0.36, 0.36, 0.38]}, "seebeck_mass_in_electron_masses": {"300 K": [1.1, 1.1, 1.2, 2.1], "600 K": [1.5, 1.5, 1.6, 2.0], "900 K": [1.7, 1.7, 1.8, 1.9]}, "highest_power_factor_over_relaxation_time_1e10_W_per_m_K2_s": {"300 K": 32, "600 K": 90, "900 K": 150}, "doping_at_that_power_factor_per_cm3": {"300 K": 7e+20, "600 K": 8e+20, "900 K": 1e+21}, "seebeck_coefficient_at_that_power_factor_microvolt_per_K": {"300 K": -78, "600 K": -119, "900 K": -145}, "with_a_coefficient_of_at_least_100_microvolt_per_K": {"highest_power_factor_over_relaxation_time_1e10_W_per_m_K2_s": {"300 K": 24}, "doping_at_that_power_factor_per_cm3": {"300 K": 3e+20}, "seebeck_coefficient_at_that_power_factor_microvolt_per_K": {"300 K": -101}}, "gap_of_these_bands_eV": 2.28}, "ground_state": {"method": "r²SCAN", "program": "dft", "energy_above_hull_meV_per_atom": 5, "magnetic_order": "none"}, "notes_on_the_results": {"notes": ["The bands have a gap of 2.28 eV, against a gap of 2.30 eV without spin–orbit coupling.", "Within 0.3 eV of their bottom, the conduction bands have minima at M (3 valleys), at a point near k = (0.5, 0, 0.37) (6 valleys, 0.15 eV higher) and at K (2 valleys, 0.23 eV higher). Here k is in the reciprocal axes of the conventional cell. Valleys with a barrier of under 15 meV between them count as one.", "The highest power factor is sought among the dopings of 10¹⁷ to 10²¹ per cm³ that give the coefficient the carriers' own sign, and leave the Fermi level within 0.5 eV of the gap. At 900 K it is still rising at one of those limits. At 300 K its coefficient is under 100 μV/K in size, so the carriers' own conduction of heat would leave a poor thermoelectric.", "The remaining notes are on the crystal's structure and ground state.", "The crystal lies 5 meV per atom above another structure of this formula, a measured one (COD 9008831) in space group F-43m."]}, "run_times": {"this_property": ["r²SCAN+SOC single point with band energies, 2 runs (4 atoms, 144 k-points): 10 s (bands at 56 k-points) and 10 s (bands at 98 k-points) on 4 vCPUs (AMD EPYC).", "r²SCAN+SOC single point with band energies (4 atoms, 144 k-points, bands at 138 k-points): 6 s on 16 vCPUs (AMD EPYC).", "BoltzTraP2, band interpolation and Boltzmann transport (4 atoms, 14 bands, 252 irreducible k-points): 9 s on 4 vCPUs (AMD EPYC).", "BoltzTraP2, band interpolation and search for valleys (4 atoms, 14 bands, 252 irreducible k-points): 6 s on 4 vCPUs (AMD EPYC).", "Together these used 3.9 vCPU-minutes."]}}